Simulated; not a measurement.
{"formula": "GeSi", "space_group": "P-6m2", "property": "lattice thermal conductivity", "of": {"temperature_K": 600}, "method": {"name": "the phonons' Boltzmann equation with three-phonon, four-phonon and isotope scattering, and wave-like tunnelling between branches, on forces from r²SCAN", "program": "The DFT code, phono3py 4.13 and FourPhonon 1.3, with our own scripts for the force constants", "known_error": "In our test of r²SCAN near 300 K on 44 crystals that are bonded in three dimensions, it lay typically 13% above single crystals' measured values and 50% above polycrystals', and one in ten was off by a factor of 2."}, "notes": ["Ge and Si are ordered here on sites with like surroundings, over which a real sample may mix them at random. The conductivity is the ordered model's. Scattering by disorder is left out, so the disordered alloy's may be several times lower, above all where it mixes unlike masses.", "The conductivity is a mean over directions, for the perfect lattice as it is at 0 K, whether or not that survives to this temperature.", "The force constants were fitted to the forces in 108 randomly displaced supercells, with Born charges found by perturbation theory with r²SCAN.", "The strongest bonds set the cubic forces' share, which says little of a loosely held atom.", "The carriers' medians are weighted by the heat that each mode carries, and that of the free path needn't be the product of the other two. These medians follow whichever modes still carry the heat, so more scattering can raise them.", "Branches are counted from the lowest at each wavevector.", "The phonons' mesh has 3,971 wavevectors, and a listed mode's share of the heat is that of all its equivalent wavevectors together. The modes nearest Γ also stand for the longer waves that the mesh misses, so their shares, and those of the lowest frequencies, depend on the mesh. The four-phonon rates are sampled at random, so the lifetime and share of a mode that is scattered mostly that way can be far off.", "The grains' walls are taken to scatter every phonon. The values by axis within one grain include tunnelling.", "Wavevectors q are in the reciprocal axes of the conventional cell."], "caution": "The crystal's structure or ground state is in some doubt; see the notes after the results.", "values": {"conductivity_W_per_m_K": 38, "conductivity_by_axis_W_per_m_K": {"a": 42, "b": 42, "c": 29}, "isotopically_pure_conductivity_W_per_m_K": 41, "conductivity_in_100_nm_grains_W_per_m_K": 14, "conductivity_by_axis_within_one_100_nm_grain_W_per_m_K": {"a": 15, "b": 15, "c": 11}, "frequency_below_which_heat_is_carried_in_100_nm_grains_cm-1": {"50%": 102, "90%": 188}, "percent_of_heat_by_the_lowest_three_branches_in_100_nm_grains": 64, "lattice_thermal_diffusivity_mm2_per_s": 20, "isochoric_heat_capacity_MJ_per_m3_K": 1.87, "heat_carriers": {"median_free_path_nm": 310, "median_speed_km_per_s": 3.4, "median_lifetime_ps": 83, "percent_of_heat_capacity_that_carries_half_the_heat": 0.91}, "frequency_below_which_heat_is_carried_cm-1": {"50%": 64, "90%": 135}, "percent_of_heat_by_frequency_cm-1": {"0 to 40": 25, "40 to 60": 19, "60 to 80": 19, "80 to 100": 12, "100 to 120": 10, "120 to 140": 5, "140 to 160": 3, "160 to 180": 2, "over 180": 5}, "percent_of_heat_by_branch": {"1": 29, "2": 30, "3": 24, "4": 7, "5": 8, "6": 1, "7 to 12": 1}, "modes_that_carry_the_most_heat": [{"branch": 3, "at": "q = (1/19, 0, 0)", "equivalent_wavevectors": 6, "frequency_cm-1": 35, "speed_km_per_s": 6.6, "lifetime_ps": 330, "percent_of_heat": 5.1}, {"branch": 3, "at": "q = (1/19, 0, 1/11)", "equivalent_wavevectors": 12, "frequency_cm-1": 44, "speed_km_per_s": 6.2, "lifetime_ps": 170, "percent_of_heat": 4.0}, {"branch": 2, "at": "q = (1/19, 0, 0)", "equivalent_wavevectors": 6, "frequency_cm-1": 21, "speed_km_per_s": 3.9, "lifetime_ps": 610, "percent_of_heat": 3.3}, {"branch": 1, "at": "q = (1/19, 0, 1/11)", "equivalent_wavevectors": 12, "frequency_cm-1": 26, "speed_km_per_s": 3.6, "lifetime_ps": 310, "percent_of_heat": 2.5}, {"branch": 2, "at": "q = (1/19, 0, 1/11)", "equivalent_wavevectors": 12, "frequency_cm-1": 30, "speed_km_per_s": 4.2, "lifetime_ps": 230, "percent_of_heat": 2.5}, {"branch": 3, "at": "q = (1/19, 1/19, 1/11)", "equivalent_wavevectors": 12, "frequency_cm-1": 64, "speed_km_per_s": 6.0, "lifetime_ps": 130, "percent_of_heat": 2.4}, {"branch": 2, "at": "q = (2/19, 1/19, 1/11)", "equivalent_wavevectors": 24, "frequency_cm-1": 55, "speed_km_per_s": 3.5, "lifetime_ps": 180, "percent_of_heat": 2.0}, {"branch": 1, "at": "q = (1/19, 1/19, 1/11)", "equivalent_wavevectors": 12, "frequency_cm-1": 39, "speed_km_per_s": 3.8, "lifetime_ps": 250, "percent_of_heat": 1.8}], "heat_capacity_weighted_anharmonic_linewidth_percent_of_frequency": 0.89, "cubic_forces_at_classical_thermal_displacements_percent_of_harmonic": 20, "four_phonon_percent_of_heat_carrying_phonons_scattering": 16, "tunnelling_percent_of_conductivity": 0}, "structure": {"cell": {"a": 3.907, "c": 6.454}, "sites": [["Ge", "2g", 0, 0, 0.191], ["Si", "2h", "1/3", "2/3", 0.3166]], "relaxed_in": "r²SCAN", "starting_structure": "a calculated one from the Alexandria database"}, "ground_state": {"method": "r²SCAN", "program": "dft", "energy_above_hull_meV_per_atom": 24, "magnetic_order": "none"}, "notes_on_the_results": {"notes": ["The conductivity would be 22% higher without four-phonon scattering, and 2% lower in the relaxation-time approximation.", "Our own correction for the longest sound waves, which phono3py's mesh samples poorly, gives 10% of the conductivity.", "By the fitted force constants, the lowest optical mode at Γ is 76 cm⁻¹, moving the atoms mostly perpendicular to c, with 75% of its kinetic energy on Ge and 25% on Si; and the lowest mode of the waves that double the cell, at A, is 66 cm⁻¹, moving the atoms mostly perpendicular to c, with 71% of its kinetic energy on Ge and 29% on Si. A mode can be low because its atoms are heavy, so these shares needn't show which atom is held most loosely.", "A separate calculation of its harmonic spectrum, by frozen waves, found no imaginary mode at its own wavevectors.", "The remaining notes are on the crystal's structure and ground state.", "Another structure of this formula, one from the Materials Project in space group P2_1, lies 16 meV per atom below the crystal.", "At its size, the gap in r²SCAN is typically 20 to 40% too narrow, by our tests, and can be under half the real one."]}, "run_times": {"this_property": ["Drawing of randomly displaced supercells: 1 s on 4 vCPUs (AMD EPYC).", "r²SCAN single point, 100 runs: from 7 s (16 atoms, 3×3×3 k-mesh) to 22 s (32 atoms, 12 k-points) on 4 vCPUs (AMD EPYC), summing to 23 min.", "r²SCAN single point, 12 runs: from 9 s (28 atoms, 20 k-points) to 19 s (32 atoms, 36 k-points) on 16 vCPUs (AMD EPYC), summing to 2.5 min.", "r²SCAN DFPT permittivity and Born charges with their ground state (4 atoms, 320 k-points, 1,372-point k-mesh for the density and further k-points of its own for the field's response): 1.7 min on 4 vCPUs (AMD EPYC).", "phono3py and FourPhonon, phonon Boltzmann transport with three-phonon scattering and randomly sampled four-phonon processes, after a fit of force constants to given forces (4 atoms, 3,971 three-phonon q-points): 4.1 min on 16 vCPUs (AMD EPYC).", "Together these used 3.4 vCPU-hours."]}}